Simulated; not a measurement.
{"material": "Bi on F-terminated diamond(110)", "family": "contacts to diamond", "design": {"semiconductor": "diamond", "face": "(110)", "contact": "Bi", "termination": "F"}, "name": "Bi on F-terminated diamond(110)", "semiconductor": "diamond", "semiconductor_face": "(110)", "contact": "Bi", "contact_structure": "arsenic type", "contact_space_group": "R-3m", "spin": "none, so any magnetic order is left out", "terminating_element": "F", "segregated_element": null, "method": "Periodic cells of alternating semiconductor and contact, each with two interfaces and its own orientation of the contact, which takes the strain. The learned potential PET-MAD chose each cell's endings and arrangement. Our DFT code then relaxed all but the semiconductor's middle in r²SCAN (PAW, 480 eV). A barrier joins r²SCAN's Fermi level to the bulk's HSE06 band edges through the electrostatic potential in that middle, with spin–orbit coupling in the valence edge. It and the interface energy are means of the cell's two interfaces. The interface energy is against the bulk semiconductor and the strained contact, whose strain energy is the learned potential's, at the chemical potentials given, which are in the middle of any range that is left free, and against the pure element for any added atoms. That with no reservoir has each cell at the potentials that favour it least, of those that the two crystals allow. A relaxation has settled once its forces are under 0.12 eV/Å and the next step promises under 0.03 eV, or once they are under 0.35 eV/Å and two steps have gained under 0.03 eV.", "check_against_measurements": {"summary": "This method failed its comparison with measurements on such contacts. Against published hole barriers of 38 contacts on bare or terminated diamond, it was 0.62 eV off (root mean square), and 0.31 eV too high on average. The difference between two contacts or terminations was 0.66 eV off, which ties with the 0.67 eV of predicting none. Compounds and interface energies are unchecked. That comparison came before terminated faces were made to keep their order, and a rerun of most of those cases was no better. The calculated gap is 5.30 eV, against a measured 5.47 (as quoted by Baumann and Nemanich, Journal of Applied Physics 83, 2072, 1998). So these values are this method's, and aren't known to be a real contact's.", "properties": {}}, "notes": ["with one cell, the barrier is that of the arrangement found, and another search could give a different one", "the interface energy includes the added atoms' binding, against their own gas or crystal, so it can be negative", "every interface is clean and at 0 K; the search lets the outer 3 to 4 Å of each crystal mix, which for a reactive metal can take up most or all of the contact, as that may be only 11 Å thick", "the search is short and can miss the lowest arrangement, and the barriers have no image lowering or band bending", "the k-mesh is shifted to leave out the zone's centre, so states at a band's very edge aren't sampled; a negative barrier means that the Fermi level lies in the band, and its size is rough", "VASP supplied the band edges' small steps from the k-mesh to the true extrema, and the spin–orbit shift", "each face has one terminating atom for each of its outer atoms, and the search favoured arrangements that keep that layer on it under the contact"], "electron_barrier_eV": 0.79, "hole_barrier_eV": 4.51, "hse06_band_gap_eV": 5.3, "interface_energy_J_per_m2": -4.29, "interface_energy_with_no_reservoir_J_per_m2": -4.29, "values_are": "means over the cells", "cells_without_a_result": 0, "barrier_standard_error_eV": 0.23, "barrier_standard_error_is": "from the 0.23 eV by which such a contact's cells usually scatter", "chemical_potentials_against_the_elements_eV": {"C": 0.0, "Bi": 0.0}, "cells": [{"contact_face": "(11-23)", "contact_strains_percent": [3.5, -6.4], "area_angstrom2": 35.9, "formula": "C112Bi14F16", "electron_barrier_eV": 0.79, "hole_barrier_eV": 4.51, "interface_energy_J_per_m2": -4.29, "k_mesh": [6, 4, 1], "largest_force_eV_per_angstrom": 0.294, "relaxation_settled": true, "thickest_mixed_layer_angstrom": 0.0, "contact_atoms": 14, "contact_atoms_over_3.6_angstrom_from_the_semiconductors": 14, "structure_from_the_learned_potential": {"lattice_angstrom": [[-5.035, 0.0, 0.0], [-2.518, -7.121, 0.0], [-1.683, -0.96, 36.817]], "species": ["Bi", "Bi", "Bi", "Bi", "F", "F", "F", "F", "F", "F", "F", "F", "C", "C", "C", "C", "C", "C", "C", "C", "C", "C", "C", "C", "C", "C", "C", "C", "C", "C", "C", "C", "C", "C", "C", "C", "C", "C", "C", "C", "C", "C", "C", "C", "C", "C", "C", "C", "C", "C", "C", "C", "C", "C", "C", "C", "C", "C", "C", "C", "C", "C", "C", "C", "C", "C", "C", "C", "C", "C", "C", "C", "C", "C", "C", "C", "C", "C", "C", "C", "C", "C", "C", "C", "C", "C", "C", "C", "C", "C", "C", "C", "C", "C", "C", "C", "C", "C", "C", "C", "C", "C", "C", "C", "C", "C", "C", "C", "C", "C", "C", "C", "C", "C", "C", "C", "C", "C", "C", "C", "C", "C", "C", "C", "F", "F", "F", "F", "F", "F", "F", "F", "Bi", "Bi", "Bi", "Bi", "Bi", "Bi", "Bi", "Bi", "Bi", "Bi"], "cartesian_positions_angstrom": [[0.567, -0.27, -14.966], [-1.655, -2.077, -14.051], [-4.939, -4.083, -12.481], [-2.276, -5.902, -12.336], [-2.518, -0.471, -9.381], [-2.523, -4.034, -9.383], [-5.035, -4.05, -9.368], [-3.778, -2.183, -9.371], [-5.036, -0.489, -9.365], [-6.3, -5.746, -9.363], [-1.267, -2.192, -9.378], [-3.773, -5.749, -9.369], [-5.035, -3.532, -8.116], [-2.519, -3.534, -8.121], [-3.777, -2.693, -8.119], [-5.035, -7.093, -8.124], [-6.296, -6.263, -8.112], [-2.517, -7.097, -8.115], [-1.259, -2.697, -8.124], [-3.774, -6.261, -8.115], [-2.517, -4.466, -6.92], [-5.036, -4.464, -6.921], [-2.516, -0.901, -6.922], [-3.775, -1.763, -6.918], [-6.294, -5.328, -6.92], [-5.034, -0.903, -6.915], [-1.258, -1.765, -6.922], [-3.777, -5.326, -6.919], [-2.517, -3.561, -5.662], [-3.775, -2.673, -5.663], [-5.035, -3.56, -5.663], [-1.259, -2.671, -5.662], [-5.034, -7.121, -5.66], [-6.294, -6.233, -5.662], [-2.518, -7.119, -5.66], [-3.775, -6.232, -5.661], [-1.26, -1.78, -4.404], [-3.777, -1.782, -4.406], [-5.035, -4.446, -4.405], [-5.036, -0.89, -4.407], [-2.518, -4.451, -4.405], [-6.292, -5.341, -4.403], [-2.518, -0.89, -4.403], [-3.779, -5.341, -4.403], [-5.036, -3.561, -3.147], [-6.294, -6.231, -3.147], [-2.518, -3.561, -3.147], [-3.777, -6.231, -3.147], [-2.518, 0.0, -3.147], [-3.777, -2.67, -3.147], [0.0, 0.0, -3.147], [-1.259, -2.67, -3.147], [-3.777, -1.78, -1.888], [-5.036, -4.451, -1.888], [-1.259, -1.78, -1.888], [-2.518, -4.451, -1.888], [-3.777, -5.341, -1.888], [-2.518, -0.89, -1.888], [-6.294, -5.341, -1.888], [-5.036, -0.89, -1.888], [-2.518, 0.0, -0.629], [-3.777, -2.67, -0.629], [0.0, 0.0, -0.629], [-1.259, -2.67, -0.629], [-2.518, -3.561, -0.629], [-3.777, -6.231, -0.629], [-5.036, -3.561, -0.629], [-6.294, -6.231, -0.629], [-3.777, -5.341, 0.629], [-2.518, -0.89, 0.629], [-6.294, -5.341, 0.629], [-5.036, -0.89, 0.629], [-1.259, -1.78, 0.629], [-2.518, -4.451, 0.629], [-3.777, -1.78, 0.629], [-5.036, -4.451, 0.629], [-2.518, -3.561, 1.888], [-3.777, -6.231, 1.888], [-5.036, -3.561, 1.888], [-6.294, -6.231, 1.888], [0.0, 0.0, 1.888], [-1.259, -2.67, 1.888], [-2.518, 0.0, 1.888], [-3.777, -2.67, 1.888], [-1.259, -1.78, 3.147], [-2.518, -4.451, 3.147], [-3.777, -1.78, 3.147], [-5.036, -4.451, 3.147], [-6.294, -5.341, 3.147], [-5.036, -0.89, 3.147], [-3.777, -5.341, 3.147], [-2.518, -0.89, 3.147], [-3.775, -2.668, 4.402], [-5.037, -7.12, 4.406], [-3.778, -6.231, 4.401], [-2.52, -7.122, 4.404], [-2.519, -3.561, 4.404], [-1.26, -2.67, 4.404], [-6.297, -6.23, 4.406], [-5.034, -3.559, 4.403], [-3.778, -5.34, 5.658], [-6.297, -5.34, 5.662], [-2.516, -0.892, 5.662], [-5.038, -0.891, 5.662], [-2.517, -4.452, 5.66], [-3.777, -1.778, 5.662], [-5.039, -4.453, 5.66], [-1.261, -1.779, 5.658], [-3.778, -6.245, 6.918], [-3.782, -2.683, 6.918], [-5.036, -7.109, 6.922], [-5.042, -3.545, 6.921], [-6.291, -6.246, 6.915], [-2.516, -7.107, 6.924], [-1.266, -2.682, 6.912], [-2.524, -3.546, 6.921], [-2.52, -0.918, 8.127], [-1.262, -1.755, 8.109], [-3.777, -1.754, 8.113], [-6.293, -5.316, 8.109], [-5.036, -4.48, 8.121], [-5.037, -0.92, 8.126], [-2.518, -4.483, 8.117], [-3.778, -5.316, 8.114], [-1.258, -2.289, 9.352], [-3.786, -2.287, 9.357], [-6.296, -5.852, 9.348], [-5.038, -0.436, 9.389], [-2.516, -0.435, 9.393], [-3.777, -5.846, 9.357], [-5.04, -3.993, 9.388], [-2.52, -3.996, 9.385], [-2.492, -2.948, 12.247], [-4.841, -4.753, 12.644], [-5.377, 0.219, 13.925], [-2.582, -1.523, 14.904], [-5.479, -3.725, 15.709], [-2.677, -5.56, 16.634], [-3.301, -0.362, 18.199], [-5.446, -2.38, 18.644], [-3.562, -4.385, 20.071], [-5.767, -6.193, 21.13]]}, "structure_relaxed_in_r2scan": {"lattice_angstrom": [[-5.035, 0.0, 0.0], [-2.518, -7.121, 0.0], [-1.468, -1.005, 38.113]], "species": ["Bi", "Bi", "Bi", "Bi", "F", "F", "F", "F", "F", "F", "F", "F", "C", "C", "C", "C", "C", "C", "C", "C", "C", "C", "C", "C", "C", "C", "C", "C", "C", "C", "C", "C", "C", "C", "C", "C", "C", "C", "C", "C", "C", "C", "C", "C", "C", "C", "C", "C", "C", "C", "C", "C", "C", "C", "C", "C", "C", "C", "C", "C", "C", "C", "C", "C", "C", "C", "C", "C", "C", "C", "C", "C", "C", "C", "C", "C", "C", "C", "C", "C", "C", "C", "C", "C", "C", "C", "C", "C", "C", "C", "C", "C", "C", "C", "C", "C", "C", "C", "C", "C", "C", "C", "C", "C", "C", "C", "C", "C", "C", "C", "C", "C", "C", "C", "C", "C", "C", "C", "C", "C", "C", "C", "C", "C", "F", "F", "F", "F", "F", "F", "F", "F", "Bi", "Bi", "Bi", "Bi", "Bi", "Bi", "Bi", "Bi", "Bi", "Bi"], "cartesian_positions_angstrom": [[0.459, -0.167, -15.583], [-1.685, -2.071, -14.686], [-4.812, -4.116, -13.224], [-2.117, -5.978, -12.873], [-2.514, -0.484, -9.362], [-2.517, -4.045, -9.364], [-5.034, -4.04, -9.364], [-3.776, -2.182, -9.36], [-5.032, -0.484, -9.363], [-6.294, -5.744, -9.358], [-1.259, -2.18, -9.36], [-3.773, -5.743, -9.36], [-5.036, -3.532, -8.122], [-2.518, -3.533, -8.123], [-3.776, -2.697, -8.122], [-5.034, -7.094, -8.122], [-6.293, -6.259, -8.119], [-2.517, -7.094, -8.122], [-1.259, -2.697, -8.122], [-3.775, -6.258, -8.121], [-2.517, -4.464, -6.924], [-5.035, -4.463, -6.923], [-2.517, -0.903, -6.923], [-3.776, -1.768, -6.923], [-6.294, -5.328, -6.922], [-5.035, -0.903, -6.923], [-1.258, -1.768, -6.923], [-3.776, -5.328, -6.923], [-2.517, -3.56, -5.666], [-3.776, -2.671, -5.665], [-5.035, -3.56, -5.665], [-1.258, -2.67, -5.666], [-5.035, -7.121, -5.665], [-6.294, -6.232, -5.665], [-2.517, -7.121, -5.665], [-3.776, -6.232, -5.665], [-1.258, -1.781, -4.407], [-3.776, -1.781, -4.406], [-5.035, -4.45, -4.407], [-5.035, -0.89, -4.406], [-2.517, -4.45, -4.407], [-6.294, -5.341, -4.406], [-2.518, -0.89, -4.407], [-3.776, -5.341, -4.406], [-5.036, -3.561, -3.147], [-6.294, -6.231, -3.147], [-2.518, -3.561, -3.147], [-3.777, -6.231, -3.147], [-2.518, 0.0, -3.147], [-3.777, -2.67, -3.147], [0.0, 0.0, -3.147], [-1.259, -2.67, -3.147], [-3.777, -1.78, -1.888], [-5.036, -4.451, -1.888], [-1.259, -1.78, -1.888], [-2.518, -4.451, -1.888], [-3.777, -5.341, -1.888], [-2.518, -0.89, -1.888], [-6.294, -5.341, -1.888], [-5.036, -0.89, -1.888], [-2.518, 0.0, -0.629], [-3.777, -2.67, -0.629], [0.0, 0.0, -0.629], [-1.259, -2.67, -0.629], [-2.518, -3.561, -0.629], [-3.777, -6.231, -0.629], [-5.036, -3.561, -0.629], [-6.294, -6.231, -0.629], [-3.777, -5.341, 0.629], [-2.518, -0.89, 0.629], [-6.294, -5.341, 0.629], [-5.036, -0.89, 0.629], [-1.259, -1.78, 0.629], [-2.518, -4.451, 0.629], [-3.777, -1.78, 0.629], [-5.036, -4.451, 0.629], [-2.518, -3.561, 1.888], [-3.777, -6.231, 1.888], [-5.036, -3.561, 1.888], [-6.294, -6.231, 1.888], [0.0, 0.0, 1.888], [-1.259, -2.67, 1.888], [-2.518, 0.0, 1.888], [-3.777, -2.67, 1.888], [-1.259, -1.78, 3.147], [-2.518, -4.451, 3.147], [-3.777, -1.78, 3.147], [-5.036, -4.451, 3.147], [-6.294, -5.341, 3.147], [-5.036, -0.89, 3.147], [-3.777, -5.341, 3.147], [-2.518, -0.89, 3.147], [-3.777, -2.67, 4.406], [-5.036, -7.121, 4.407], [-3.776, -6.23, 4.407], [-2.518, -7.122, 4.406], [-2.518, -3.561, 4.406], [-1.259, -2.67, 4.406], [-6.294, -6.23, 4.406], [-5.035, -3.561, 4.407], [-3.777, -5.34, 5.665], [-6.294, -5.34, 5.665], [-2.517, -0.891, 5.666], [-5.035, -0.89, 5.666], [-2.518, -4.451, 5.666], [-3.777, -1.779, 5.664], [-5.036, -4.452, 5.665], [-1.258, -1.78, 5.665], [-3.776, -6.243, 6.921], [-3.777, -2.683, 6.921], [-5.035, -7.107, 6.924], [-5.036, -3.548, 6.924], [-6.295, -6.244, 6.921], [-2.518, -7.107, 6.924], [-1.258, -2.683, 6.921], [-2.518, -3.547, 6.924], [-2.514, -0.917, 8.124], [-1.255, -1.752, 8.116], [-3.773, -1.751, 8.116], [-6.298, -5.317, 8.12], [-5.04, -4.482, 8.122], [-5.032, -0.916, 8.124], [-2.522, -4.481, 8.122], [-3.78, -5.316, 8.119], [-1.25, -2.274, 9.352], [-3.768, -2.269, 9.353], [-6.298, -5.84, 9.355], [-5.029, -0.413, 9.369], [-2.512, -0.412, 9.368], [-3.782, -5.839, 9.354], [-5.045, -3.984, 9.37], [-2.525, -3.982, 9.37], [-2.532, -2.935, 12.815], [-4.89, -4.788, 13.119], [-5.523, 0.291, 14.609], [-2.638, -1.604, 15.516], [-5.547, -3.68, 16.363], [-2.667, -5.581, 17.337], [-3.248, -0.397, 18.782], [-5.433, -2.385, 19.257], [-3.495, -4.327, 20.7], [-5.654, -6.215, 21.698]]}}], "run_times": ["structure search with the learned potential PET-MAD (142 atoms): 1,095 s on 16 vCPUs (AMD EPYC).", "r²SCAN relaxation in our DFT code (142 atoms): 336 s on 16 vCPUs (Intel Xeon).", "r²SCAN single point in our DFT code (142 atoms): 363 s on 16 vCPUs (Intel Xeon)."]}